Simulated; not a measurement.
{"formula": "Sc4FeRu", "space_group": "P4/mmm", "property": "altermagnetism and spin splitting", "method": {"name": "r²SCAN", "program": "dft", "known_error": "Its classing of a given order agreed with a second analysis for all 137 antiferromagnets in our tests, so it is as sure as the calculated order and structure."}, "notes": ["The remaining notes are on the crystal's structure and ground state.", "r²SCAN puts the magnetic metals Cr, Fe and Co too low in energy beside many of their compounds, so one that has been made can seem unstable, most of all where that element is among its competing phases.", "r²SCAN can give a metal moments that are too large, or that the real one lacks, and can choose the wrong order."], "caution": "The crystal's structure or ground state is in some doubt; see the notes after the results.", "values": {"is_altermagnet": false, "largest_spin_moment_within_a_sphere_μB": 1.86}, "structure": {"cell": {"a": 3.232, "c": 11.248}, "sites": [["Sc", "2g", 0, 0, 0.3654], ["Sc", "2h", 0.5, 0.5, 0.1319], ["Fe", "1a", 0, 0, 0], ["Ru", "1d", 0.5, 0.5, 0.5]], "relaxed_in": "r²SCAN", "starting_structure": "a calculated one from the Alexandria database"}, "ground_state": {"method": "r²SCAN", "program": "dft", "energy_above_hull_meV_per_atom": 61, "magnetic_order": "antiferromagnetic", "kind_of_order_is_decided_in_this_method": false}, "notes_on_the_results": {"notes": ["In the calculated order, spins are parallel out to 10.22 Å, and opposed in all of the Fe–Fe pairs at 11.25 Å and in none at 11.65 Å. The real crystal's pattern can be another.", "It isn't an altermagnet, since a translation takes one spin's atoms to the other's, which makes the two spins' bands the same at every k-point. None of the orders that were searched is one.", "The remaining notes are on the crystal's structure and ground state.", "The magnetic order is undecided, since the lowest states are too close to rank with confidence."]}}